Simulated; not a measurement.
{"formula": "ScNiCu4", "space_group": "F-43m", "property": "Bader charges", "method": {"name": "r²SCAN, with Bader's analysis of the density", "program": "our DFT code", "known_error": "In our tests on over 100 crystals, our DFT code's and VASP's mean charges of an element differed by 0.01 e in the median, and by about 0.3 e at most, in perchlorates, where our DFT code's match a calculation with all the electrons."}, "notes": ["A Bader charge is not an oxidation state: in a salt it's usually smaller, and in an alloy it also counts how the atoms share the space.", "Our own script averages the atoms' charges, and gives any maximum of the density on a bond between two like atoms of a non-metal or metalloid to those atoms.", "Electrons between the atoms, as in an electride, count as an atom's unless the density has a maximum there."], "structure": {"cell": {"a": 6.765}, "sites": [["Sc", "4a", 0, 0, 0], ["Ni", "4c", 0.25, 0.25, 0.25], ["Cu", "16e", 0.6243, 0.6243, 0.6243]], "relaxed_in": "r²SCAN", "starting_structure": "a calculated one from the Alexandria database"}, "values": {"mean_charges_e": {"Sc": 1.6, "Ni": -0.33, "Cu": -0.32}, "mean_basin_volumes_Å3": {"Sc": 10.4, "Ni": 15.1, "Cu": 13.0}}, "ground_state": {"method": "r²SCAN", "program": "our DFT code", "energy_above_hull_meV_per_atom": 61, "magnetic_order": "none"}, "run_times": {"this_property": ["Our DFT code, r²SCAN single point with Bader charges (6 atoms, 11×11×11 k-mesh): 22 s on 4 vCPUs (Intel Xeon)."]}}